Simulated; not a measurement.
{"formula": "MnAlSiO5", "space_group": "Pnnm", "property": "phonon spectrum", "method": {"name": "harmonic phonons by finite displacements in r²SCAN+U", "program": "The DFT code for the forces and phonopy 4.13 for the interpolation, with our own scripts for the force constants and sums", "known_error": "In our tests of r²SCAN on magnetic insulators, mostly with a U, the highest optical frequency at Γ, without any longitudinal shift, was typically 1% from the measured one and at worst 35% (17 crystals), and the entropy, which lacks the spins' part, up to 22% too low (4)."}, "notes": ["The force constants are from frozen waves at 8 distinct wavevectors, on a superlattice that is at least 11 Å across.", "The LO–TO splitting is from Born charges and ε∞ found by perturbation theory with PBEsol+U, on the crystal as relaxed in PBEsol+U, with a U of 3.9 eV on Mn, so the longitudinal modes and the highest frequency are less sure than the rest.", "The sums over the modes are given whether or not the crystal survives to each temperature, and leave out anharmonicity, thermal expansion and the spins' part.", "An instability between the calculated wavevectors could be missed, as could a weak one to a uniform strain.", "The Debye temperature is that of a Debye spectrum with the same mean frequency, and can lie far from the usual one, which rests on the sound waves.", "The dispersion's lines are in the reciprocal axes of the conventional cell, and run from Γ up to the wave that doubles the primitive cell. A point with * is interpolated, which is least sure for the lowest branches, and can make a real mode imaginary. At ζ = 0 the longitudinal modes have their shift for that direction. Only the lowest and the highest modes are listed, and … stands for the rest.", "Wavevectors q are in the reciprocal axes of the conventional cell.", "The remaining notes are on the crystal's structure and ground state.", "In our tests on oxides, the gap in r²SCAN with a U missed measured ones by 0.5 eV on average, and was about as often too wide as too narrow.", "r²SCAN+U can choose the wrong magnetic order, or give one to a crystal that really has none."], "structure": {"cell": {"a": 8.027, "b": 8.114, "c": 5.65}, "sites": [["Mn", "4e", 0, 0, 0.2434], ["Al", "4g", 0.1233, 0.3637, 0], ["Si", "4g", 0.2511, 0.7444, 0], ["O", "4g", 0.0736, 0.1388, 0], ["O", "4g", 0.1052, 0.6012, 0], ["O", "4g", 0.4257, 0.6386, 0], ["O", "8h", 0.2489, 0.8557, 0.2382]], "relaxed_in": "r²SCAN+U (U = 1.7 eV on Mn)", "starting_structure": "a calculated one from the Materials Project"}, "values": {"has_imaginary_modes": false, "highest_frequency_cm-1": 1056, "optical_frequencies_at_gamma_cm-1": [132, 141, 145, 147, 154, 157, 161, 168, 176, 177, 184, 194, 217, 221, 240, 240, 242, 249, 252, 256, 257, 266, 278, 298, 299, 304, 316, 322, 327, 327, 329, 337, 342, 347, 347, 356, 359, 382, 386, 396, 408, 420, 424, 424, 427, 442, 449, 456, 480, 481, 484, 510, 517, 520, 544, 545, 566, 578, 580, 581, 585, 587, 590, 600, 611, 620, 628, 632, 654, 657, 673, 675, 681, 722, 733, 737, 740, 831, 837, 894, 906, 921, 941, 942, 952, 960, 961, 965, 966, 966, 966, 971, 1053], "frequencies_at_zone_boundary_cm-1": {"q = (1/2, 0, 0)": [82, 82, 106, 106, 135, 135, 144, 144, 147, 147, 174, 174, 188, 188, 210, 210, 211, 211, 238, 238, 249, 249, 269, 269, 275, 275, 297, 297, 313, 313, 319, 319, 327, 327, 329, 329, 364, 364, 368, 368, 381, 381, 398, 398, 424, 424, 428, 428, 460, 460, 482, 482, 487, 487, 501, 501, 536, 536, 563, 563, 579, 579, 581, 581, 585, 585, 611, 611, 624, 624, 630, 630, 664, 664, 705, 705, 733, 733, 737, 737, 854, 854, 911, 911, 938, 938, 951, 951, 960, 960, 966, 966, 967, 967, 1026, 1026], "q = (0, 1/2, 0)": [86, 86, 105, 105, 134, 134, 144, 144, 160, 160, 178, 178, 194, 194, 201, 201, 211, 211, 221, 221, 247, 247, 263, 263, 275, 275, 294, 294, 300, 300, 322, 322, 337, 337, 344, 344, 365, 365, 375, 375, 390, 390, 401, 401, 404, 404, 423, 423, 450, 450, 479, 479, 483, 483, 509, 509, 532, 532, 569, 569, 579, 579, 585, 585, 602, 602, 614, 614, 618, 618, 657, 657, 666, 666, 688, 688, 730, 730, 735, 735, 836, 836, 904, 904, 936, 936, 958, 958, 962, 962, 964, 964, 965, 965, 1042, 1042], "q = (1/2, 1/2, 0)": [91, 91, 100, 100, 141, 141, 141, 141, 163, 163, 172, 172, 199, 199, 203, 203, 218, 218, 233, 233, 244, 244, 258, 258, 269, 269, 279, 279, 305, 305, 313, 313, 339, 339, 346, 346, 360, 360, 371, 371, 390, 390, 402, 402, 404, 404, 411, 411, 472, 472, 474, 474, 483, 483, 527, 527, 527, 527, 561, 561, 581, 581, 585, 585, 595, 595, 603, 603, 631, 631, 634, 634, 661, 661, 706, 706, 733, 733, 733, 733, 858, 858, 889, 889, 939, 939, 943, 943, 963, 963, 963, 963, 989, 989, 1026, 1026], "q = (0, 0, 1/2)": [106, 106, 126, 126, 165, 165, 167, 167, 190, 190, 192, 192, 222, 222, 228, 228, 242, 242, 249, 249, 253, 253, 265, 265, 284, 284, 287, 287, 315, 315, 318, 318, 325, 325, 348, 348, 351, 351, 357, 357, 358, 358, 382, 382, 400, 400, 420, 420, 447, 447, 452, 452, 512, 512, 517, 517, 538, 538, 550, 550, 555, 555, 563, 563, 589, 589, 604, 604, 626, 626, 653, 653, 695, 695, 708, 708, 712, 712, 739, 739, 837, 837, 891, 891, 930, 930, 941, 941, 943, 943, 970, 970, 1004, 1004, 1056, 1056], "q = (1/2, 0, 1/2)": [113, 113, 136, 136, 145, 145, 182, 182, 184, 184, 197, 197, 222, 222, 238, 238, 245, 245, 246, 246, 250, 250, 269, 269, 279, 279, 284, 284, 316, 316, 321, 321, 323, 323, 329, 329, 344, 344, 360, 360, 376, 376, 385, 385, 411, 411, 417, 417, 428, 428, 448, 448, 514, 514, 522, 522, 539, 539, 554, 554, 556, 556, 564, 564, 602, 602, 603, 603, 625, 625, 641, 641, 693, 693, 703, 703, 715, 715, 739, 739, 855, 855, 884, 884, 924, 924, 939, 939, 945, 945, 966, 966, 1016, 1016, 1047, 1047], "q = (0, 1/2, 1/2)": [119, 119, 136, 136, 140, 140, 182, 182, 186, 186, 189, 189, 192, 192, 237, 237, 237, 237, 254, 254, 257, 257, 281, 281, 284, 284, 292, 292, 304, 304, 304, 304, 340, 340, 343, 343, 354, 354, 358, 358, 366, 366, 388, 388, 391, 391, 401, 401, 455, 455, 460, 460, 508, 508, 517, 517, 538, 538, 539, 539, 559, 559, 568, 568, 597, 597, 599, 599, 643, 643, 644, 644, 692, 692, 706, 706, 714, 714, 734, 734, 838, 838, 901, 901, 926, 926, 939, 939, 944, 944, 966, 966, 1006, 1006, 1053, 1053], "q = (1/2, 1/2, 1/2)": [132, 132, 147, 147, 151, 151, 168, 168, 174, 174, 193, 193, 200, 200, 224, 224, 238, 238, 251, 251, 260, 260, 276, 276, 290, 290, 290, 290, 297, 297, 311, 311, 342, 342, 346, 346, 352, 352, 359, 359, 382, 382, 386, 386, 392, 392, 401, 401, 423, 423, 470, 470, 503, 503, 520, 520, 537, 537, 556, 556, 558, 558, 572, 572, 588, 588, 615, 615, 632, 632, 648, 648, 680, 680, 712, 712, 714, 714, 734, 734, 853, 853, 881, 881, 928, 928, 939, 939, 946, 946, 963, 963, 1018, 1018, 1045, 1045]}, "dispersion_cm-1": {"(ζ, 0, 0)": {"ζ = 0": [0, 0, 0, 132, 141, 145, 147, 154, 157, 165, 168, 176, 179, 184, 194, 217, 221, "…", 966, 967, 971, 977, 1053], "ζ = 1/4*": [42, 57, 73, 115, 141, 144, 146, 150, 153, 154, 170, 175, 178, 191, 200, "…", 965, 966, 967, 1000, 1045], "ζ = 1/2": [82, 82, 107, 107, 135, 135, 144, 144, 147, 147, 174, 174, 188, 188, 210, 210, 211, 211, 238, 238, 249, 249, 269, 269, 275, 275, 297, 297, 313, 313, "…", 951, 951, 960, 960, 966, 966, 967, 967, 1026, 1026]}, "(0, ζ, 0)": {"ζ = 0": [0, 0, 0, 132, 141, 145, 147, 154, 159, 161, 168, 176, 177, 185, 194, 217, 221, "…", 966, 967, 971, 1021, 1053], "ζ = 1/4*": [47, 56, 78, 116, 143, 143, 144, 147, 154, 168, 175, 177, 180, 180, 197, "…", 966, 967, 968, 1029, 1050], "ζ = 1/2": [86, 86, 105, 105, 134, 134, 144, 144, 160, 160, 178, 178, 194, 194, 201, 201, 211, 211, 221, 221, 247, 247, 263, 263, 275, 275, 294, 294, 300, 300, "…", 958, 958, 962, 962, 964, 964, 965, 965, 1042, 1042]}, "(0, 0, ζ)": {"ζ = 0": [0, 0, 0, 132, 141, 145, 147, 154, 157, 161, 168, 176, 177, 184, 194, 217, 223, "…", 966, 967, 971, 1045, 1053], "ζ = 1/4*": [59, 71, 131, 136, 137, 150, 159, 162, 171, 175, 176, 192, 211, 217, 223, "…", 970, 987, 992, 1051, 1053], "ζ = 1/2": [106, 106, 126, 126, 165, 165, 167, 167, 190, 190, 192, 192, 222, 222, 228, 228, 242, 242, 249, 249, 253, 253, 265, 265, 284, 284, 287, 287, 315, 315, "…", 941, 941, 943, 943, 970, 970, 1004, 1004, 1056, 1056]}}, "density_of_states": {"bin_width_cm-1": 100, "percent_of_modes": [1, 12, 16, 16, 9, 13, 9, 6, 4, 10, 3]}, "mean_frequency_cm-1": 490, "mean_frequency_by_element_cm-1": {"Mn": 290, "Al": 437, "Si": 587, "O": 521}, "debye_temperature_of_the_mean_frequency_K": 939, "widest_gap_cm-1": 91, "branch_groups": [{"branches": 80, "range_cm-1": [0, 740], "kinetic_energy_percent": {"O": 60, "Mn": 15, "Al": 15}}, {"branches": 2, "range_cm-1": [831, 871], "kinetic_energy_percent": {"O": 67, "Si": 31}}, {"branches": 14, "range_cm-1": [881, 1056], "kinetic_energy_percent": {"O": 73, "Si": 24}}], "zero_point_energy_meV_per_atom": 91.1, "vibrational_free_energy_meV_per_atom": {"50 K": 91, "100 K": 90, "200 K": 85, "298 K": 75, "600 K": 10, "1000 K": -127}, "vibrational_entropy_J_per_K_mol_atoms": {"50 K": 0.4, "100 K": 2.2, "200 K": 7.8, "298 K": 13.3, "600 K": 26.8, "1000 K": 38.5}, "isochoric_heat_capacity_J_per_K_mol_atoms": {"50 K": 1.1, "100 K": 4.8, "200 K": 11.6, "298 K": 16.1, "600 K": 21.8, "1000 K": 23.7}, "isochoric_specific_heat_at_298_K_J_per_g_K": 0.677, "mean_on_site_force_constant_N_per_m": {"Mn": 375, "Al": 351, "Si": 718, "O": 322}, "rms_displacement_along_one_axis_at_298_K_Å": {"Mn": 0.066, "Al": 0.061, "Si": 0.058, "O": 0.074}, "rms_displacement_along_one_axis_at_0_K_Å": {"Mn": 0.038, "Al": 0.042, "Si": 0.039, "O": 0.053}, "rms_displacement_by_axis_at_298_K_Å": {"Mn": {"a": 0.078, "b": 0.063, "c": 0.054}, "Al": {"a": 0.061, "b": 0.062, "c": 0.06}, "Si": {"a": 0.06, "b": 0.056, "c": 0.058}, "O": {"a": 0.078, "b": 0.072, "c": 0.073}}}, "ground_state": {"method": "r²SCAN+U", "program": "dft", "energy_above_hull_meV_per_atom": 0, "magnetic_order": "antiferromagnetic"}, "notes_on_the_results": {"notes": ["The optical frequencies at Γ are without the shift of the longitudinal modes, which takes none above the highest.", "The zone's boundary is listed only where a wave doubles the cell. The softest mode there has 41% of its kinetic energy on O, 32% on Mn, 14% on Si and 12% on Al, and moves the atoms mostly along c.", "The forces are those of its calculated antiferromagnetic order at 0 K."]}, "run_times": {"this_property": ["r²SCAN+U single point, 126 runs (spin-polarised): from 26 s (32 atoms, 64 k-points) to 4.7 min (64 atoms, 32 k-points) on 16 vCPUs, summing to 3.6 h.", "PBEsol+U single point, 2 runs (32 atoms, 24 k-points, spin-polarised): 22 to 48 s each on 4 vCPUs (Intel Xeon).", "PBEsol+U single point (32 atoms, 120 k-points, spin-polarised): 28 s on 16 vCPUs (Intel Xeon).", "PBEsol+U search for the lowest filling of the orbitals (32 atoms, 12 k-points, spin-polarised, light settings): 40 s on 4 vCPUs (Intel Xeon).", "PBEsol+U relaxation (32 atoms, 24 k-points, spin-polarised, 5 steps): 19 s on 16 vCPUs (Intel Xeon).", "PBEsol+U single point with band energies, 2 runs (32 atoms, 120 k-points, spin-polarised): 29 s (bands at 29 k-points) and 35 s (bands at 55 k-points) on 16 vCPUs (AMD EPYC).", "PBEsol+U DFPT permittivity and Born charges with their ground state (32 atoms, 48 k-points, further k-points of its own for the field's response, spin-polarised): 77 s on 16 vCPUs (Intel Xeon).", "phonopy, phonon spectrum and thermal properties from given force constants (32 atoms): 8 s on 4 vCPUs (AMD EPYC).", "phonopy, phonon density of states from given force constants (32 atoms): 3 s on 4 vCPUs (AMD EPYC).", "phonopy, phonon dispersion from given force constants (32 atoms): 2 s on 4 vCPUs (AMD EPYC).", "Together these used 58 vCPU-hours."]}}